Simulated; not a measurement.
{"formula": "C6H6N2O", "space_group": "P2_1/c", "property": "effective masses", "method": {"name": "r²SCAN+rVV10 without spin–orbit coupling or phonons, as the bare bands' conductivity masses, averaged over each edge's carriers at 300 K", "program": "The DFT code and BoltzTraP2 26.3.1"}, "notes": ["A carrier's mass is the harmonic mean over directions.", "The distance to the next band is the least at one k-point, among the states within 0.1 eV of the edge.", "Coordinates of k are in the reciprocal axes of the conventional cell.", "The remaining notes are on the crystal's structure and ground state.", "In a crystal of molecules, the gap in r²SCAN+rVV10 was typically 35 to 45% narrower than by G₀W₀ in our tests."], "structure": {"cell": {"a": 3.745, "b": 15.433, "c": 9.282, "beta": 97.02}, "sites": [["C", "4e", 0.0154, 0.008, 0.2802], ["C", "4e", 0.0376, 0.1608, 0.8077], ["C", "4e", 0.1541, 0.6419, 0.827], ["C", "4e", 0.1671, 0.0174, 0.8522], ["C", "4e", 0.1729, 0.5559, 0.8715], ["C", "4e", 0.3331, 0.7082, 0.9285], ["H", "4e", 0.0294, 0.0757, 0.3115], ["H", "4e", 0.0744, 0.2271, 0.8457], ["H", "4e", 0.295, 0.5307, 0.4266], ["H", "4e", 0.3102, 0.5416, 0.9781], ["H", "4e", 0.3906, 0.7061, 0.2637], ["H", "4e", 0.4606, 0.1698, 0.059], ["O", "4e", 0.4064, 0.6899, 0.059], ["N", "4e", 0.1981, 0.1001, 0.8955], ["N", "4e", 0.4086, 0.7149, 0.3728]], "relaxed_in": "r²SCAN+rVV10", "starting_structure": "a measured one from the Crystallography Open Database"}, "values": {"electron_mass_mₑ": 4.3, "electron_masses_by_direction_mₑ": {"at 15° from [10−1]": 2.9, "along b": 5.4, "at 32° from [101]": 5.7}, "electron_density_of_states_mass_mₑ": 3.9, "effective_density_of_conduction_states_at_300_K_per_cm3": 1.9e+20, "conduction_bottom_at": "zone-boundary point k = (0.5, 0, 0)", "distance_to_the_next_conduction_band_eV": 0.0, "hole_mass_mₑ": 7.2, "hole_masses_by_direction_mₑ": {"at 15° from the normal to the ab plane": 3.3, "along b": 15, "at 15° from a": 20}, "hole_density_of_states_mass_mₑ": 7.1, "effective_density_of_valence_states_at_300_K_per_cm3": 4.8e+20, "valence_top_at": "Γ", "distance_to_the_next_valence_band_eV": 0.0}, "ground_state": {"method": "r²SCAN+rVV10", "program": "dft", "energy_above_hull_meV_per_atom": 178, "magnetic_order": "none"}, "notes_on_the_results": {"on_the_method": {"known_error": "We have no test on crystals of molecules or on bands as narrow as its electrons' and holes', whose masses depend strongly on the functional, and whose real carriers often hop as small polarons."}}, "run_times": {"this_property": ["r²SCAN+rVV10 single point with band energies, 5 runs (60 atoms, 20 k-points): from 21 s (bands at 42 k-points) to 83 s (bands at 320 k-points) on 16 vCPUs (Intel Xeon), summing to 4.2 min.", "BoltzTraP2, band interpolation and Boltzmann transport (60 atoms, 16 bands, 329 irreducible k-points): 5 s on 4 vCPUs (Intel Xeon).", "Together these used 67 vCPU-minutes."]}}